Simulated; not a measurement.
{"formula": "C16H20NiO10", "space_group": "P-1", "property": "phonon spectrum", "method": {"name": "harmonic phonons by finite displacements in r²SCAN+rVV10", "program": "Our DFT code for the forces and phonopy 4.13 for the interpolation, with our own scripts for the force constants and sums", "known_error": "In our tests of r²SCAN, 11 of 136 crystals with a measured structure had an imaginary mode, and in 7 crystals whose lowest mode was at 20i to 73i cm⁻¹, VASP's lay within 9 cm⁻¹ of it."}, "notes": ["The force constants are from frozen waves at 8 distinct wavevectors, on a superlattice that is at least 9 Å across.", "The LO–TO splitting is from Born charges and ε∞ found by perturbation theory in our DFT code with PBEsol+U, on the crystal as relaxed in PBEsol+U, with a U of 6.2 eV on Ni, so the longitudinal modes and the highest frequency are less sure than the rest.", "The optical frequencies at Γ are without the shift of the longitudinal modes.", "The zone's boundary is listed only where a wave doubles the cell.", "The dispersion's lines are in the reciprocal axes of the conventional cell, and run from Γ up to the wave that doubles the primitive cell. A point with * is interpolated, which is least sure for the lowest branches, and can make a real mode imaginary. At ζ = 0 the longitudinal modes have their shift for that direction. On a superlattice under 10 Å across, a low mode with * can be off by half or more, as one was in our test of HfVGe. Only the lowest and the highest modes are listed, and … stands for the rest.", "A negative frequency is an imaginary one.", "Wavevectors q are in the reciprocal axes of the conventional cell.", "The remaining notes are on the crystal's structure and ground state.", "Without a U, the gap in r²SCAN+rVV10 of a compound with moments on an open d shell can be several times too narrow.", "r²SCAN+rVV10 can choose the wrong magnetic order, or give one to a crystal that really has none."], "caution": "Some of these results are doubtful; see the notes after them.", "structure": {"cell": {"a": 4.836, "b": 5.519, "c": 14.979, "alpha": 86.72, "beta": 82.6, "gamma": 85.11}, "sites": [["Ni", "1a", 0, 0, 0], ["H", "2i", 0.0593, 0.6736, 0.4024], ["H", "2i", 0.087, 0.3101, 0.302], ["H", "2i", 0.258, 0.6335, 0.944], ["H", "2i", 0.227, 0.2747, 0.7204], ["H", "2i", 0.2275, 0.3009, 0.8791], ["H", "2i", 0.2821, 0.63, 0.5026], ["H", "2i", 0.346, 0.4603, 0.2283], ["H", "2i", 0.4373, 0.7216, 1.0176], ["H", "2i", 0.4438, 0.0657, 0.876], ["H", "2i", 0.437, 0.4217, 0.3749], ["C", "2i", 0.0768, 0.161, 0.6019], ["C", "2i", 0.0856, 0.9839, 0.5377], ["C", "2i", 0.0755, 0.2662, 0.1619], ["C", "2i", 0.239, 0.1342, 0.6719], ["C", "2i", 0.2356, 0.2933, 0.2407], ["C", "2i", 0.2663, 0.7756, 0.5489], ["C", "2i", 0.4191, 0.9252, 0.6807], ["C", "2i", 0.4306, 0.7448, 0.6188], ["O", "2i", 0.1423, 0.5943, 0.8421], ["O", "2i", 0.1732, 0.1072, 0.1068], ["O", "2i", 0.2506, 0.6862, 0.0062], ["O", "2i", 0.3089, 0.1659, 0.9154], ["O", "2i", 0.4282, 0.0868, 0.2489]], "relaxed_in": "r²SCAN+rVV10", "starting_structure": "a measured one from the Crystallography Open Database"}, "values": {"has_imaginary_modes": true, "most_imaginary_frequency_cm-1": -42, "most_imaginary_at": "q = (1/2, 1/2, 1/2)", "highest_frequency_cm-1": 3583, "optical_frequencies_at_gamma_cm-1": [47, 62, 66, 86, 102, 108, 116, 127, 140, 143, 154, 157, 175, 182, 186, 196, 202, 206, 226, 232, 233, 244, 245, 252, 261, 284, 287, 303, 313, 339, 349, 358, 389, 400, 402, 409, 416, 420, 437, 461, 463, 476, 503, 534, 544, 547, 578, 588, 605, 620, 626, 645, 661, 688, 708, 716, 723, 737, 738, 749, 754, 802, 816, 819, 823, 848, 852, 865, 878, 923, 932, 932, 945, 961, 968, 980, 985, 1013, 1027, 1029, 1030, 1030, 1039, 1071, 1073, 1138, 1160, 1188, 1217, 1242, 1243, 1264, 1293, 1299, 1311, 1327, 1343, 1346, 1360, 1364, 1434, 1446, 1447, 1453, 1460, 1468, 1524, 1547, 1561, 1564, 1596, 1601, 1605, 1611, 1619, 1624, 1635, 1643, 2988, 2988, 3064, 3064, 3152, 3152, 3174, 3177, 3190, 3191, 3203, 3204, 3289, 3291, 3403, 3404, 3507, 3512, 3555, 3555], "highest_longitudinal_frequency_at_gamma_cm-1": 3576, "frequencies_at_zone_boundary_cm-1": {"q = (1/2, 1/2, 1/2)": [-42, 62, 66, 81, 86, 94, 101, 110, 118, 121, 125, 134, 136, 158, 159, 163, 169, 182, 188, 190, 205, 210, 216, 224, 236, 257, 261, 266, 268, 290, 298, 314, 344, 352, 362, 370, 399, 401, 405, 414, 420, 421, 453, 459, 502, 522, 542, 543, 550, 569, 583, 604, 616, 620, 645, 664, 686, 720, 728, 741, 748, 763, 764, 778, 790, 798, 806, 823, 841, 853, 858, 878, 908, 935, 938, 946, 964, 965, 966, 987, 1013, 1027, 1030, 1030, 1039, 1039, 1072, 1074, 1142, 1164, 1186, 1216, 1243, 1244, 1262, 1281, 1299, 1312, 1327, 1346, 1349, 1362, 1363, 1432, 1442, 1447, 1455, 1466, 1471, 1520, 1554, 1561, 1572, 1597, 1607, 1609, 1614, 1618, 1628, 1634, 1643, 2988, 2988, 3064, 3064, 3151, 3152, 3174, 3177, 3189, 3193, 3203, 3204, 3285, 3294, 3398, 3401, 3512, 3515, 3557, 3564], "q = (1/2, 1/2, 0)": [-41, 56, 67, 68, 90, 97, 101, 103, 118, 123, 127, 136, 137, 159, 160, 165, 173, 178, 187, 198, 203, 214, 220, 228, 235, 238, 256, 267, 275, 283, 298, 333, 338, 344, 362, 377, 401, 401, 404, 410, 417, 420, 456, 464, 497, 522, 541, 545, 550, 567, 589, 601, 616, 620, 645, 664, 685, 722, 728, 741, 747, 762, 765, 778, 788, 801, 804, 823, 841, 855, 858, 876, 908, 935, 938, 946, 963, 965, 966, 988, 1013, 1027, 1029, 1030, 1038, 1039, 1071, 1075, 1142, 1164, 1186, 1216, 1243, 1244, 1262, 1281, 1299, 1312, 1327, 1346, 1349, 1362, 1363, 1432, 1441, 1447, 1455, 1466, 1471, 1520, 1555, 1559, 1573, 1596, 1607, 1610, 1614, 1618, 1628, 1634, 1643, 2988, 2988, 3064, 3064, 3151, 3152, 3174, 3177, 3189, 3193, 3203, 3204, 3285, 3294, 3398, 3401, 3512, 3516, 3557, 3564], "q = (0, 1/2, 0)": [-27, 40, 43, 65, 72, 77, 85, 89, 98, 115, 121, 138, 140, 157, 175, 179, 185, 187, 190, 204, 211, 227, 230, 237, 237, 242, 257, 264, 271, 280, 309, 313, 334, 346, 376, 378, 400, 407, 407, 420, 424, 426, 447, 461, 484, 517, 542, 544, 548, 558, 586, 609, 618, 645, 657, 659, 685, 728, 729, 732, 742, 744, 748, 789, 803, 806, 812, 832, 832, 854, 855, 880, 923, 938, 938, 951, 958, 967, 968, 986, 1015, 1026, 1029, 1030, 1032, 1040, 1073, 1074, 1134, 1159, 1197, 1219, 1243, 1245, 1263, 1283, 1298, 1314, 1327, 1344, 1347, 1364, 1365, 1436, 1439, 1443, 1453, 1460, 1464, 1520, 1552, 1556, 1556, 1582, 1588, 1598, 1611, 1634, 1643, 1656, 1656, 2988, 2988, 3064, 3064, 3152, 3152, 3174, 3177, 3190, 3191, 3203, 3204, 3286, 3295, 3395, 3416, 3513, 3517, 3559, 3561], "q = (0, 1/2, 1/2)": [-24, 39, 53, 66, 73, 74, 80, 93, 108, 119, 120, 121, 140, 159, 173, 175, 184, 191, 195, 206, 210, 217, 227, 238, 239, 249, 258, 260, 268, 298, 300, 308, 337, 356, 363, 379, 400, 407, 409, 420, 422, 428, 447, 465, 483, 517, 539, 546, 551, 553, 588, 608, 618, 645, 657, 659, 691, 719, 728, 734, 742, 744, 754, 788, 803, 808, 810, 824, 835, 854, 864, 873, 923, 938, 938, 951, 958, 967, 968, 987, 1015, 1026, 1028, 1031, 1032, 1040, 1073, 1074, 1134, 1159, 1197, 1219, 1244, 1245, 1264, 1283, 1298, 1314, 1327, 1345, 1346, 1364, 1366, 1436, 1440, 1442, 1453, 1460, 1465, 1520, 1552, 1554, 1556, 1582, 1587, 1599, 1611, 1633, 1645, 1655, 1657, 2988, 2988, 3064, 3064, 3152, 3152, 3174, 3177, 3190, 3191, 3203, 3204, 3287, 3295, 3396, 3416, 3512, 3517, 3560, 3560], "q = (0, 0, 1/2)": [18, 28, 31, 34, 71, 73, 96, 101, 108, 113, 113, 129, 142, 152, 156, 170, 186, 198, 198, 206, 212, 216, 223, 241, 246, 250, 259, 261, 269, 302, 308, 312, 335, 353, 360, 381, 400, 403, 414, 416, 425, 438, 460, 460, 485, 504, 534, 544, 547, 583, 587, 610, 620, 626, 645, 661, 688, 707, 724, 728, 733, 737, 749, 757, 802, 816, 817, 826, 848, 857, 864, 880, 922, 932, 932, 945, 962, 969, 980, 985, 1014, 1027, 1030, 1030, 1033, 1039, 1071, 1074, 1138, 1160, 1190, 1217, 1243, 1243, 1275, 1293, 1299, 1311, 1327, 1343, 1346, 1362, 1364, 1437, 1448, 1450, 1453, 1460, 1468, 1530, 1548, 1561, 1564, 1596, 1606, 1606, 1611, 1623, 1624, 1635, 1644, 2988, 2988, 3064, 3064, 3152, 3152, 3174, 3177, 3190, 3191, 3203, 3204, 3289, 3300, 3404, 3416, 3507, 3517, 3555, 3556], "q = (1/2, 0, 0)": [56, 70, 79, 86, 89, 93, 100, 116, 126, 132, 142, 145, 146, 156, 163, 166, 170, 174, 182, 183, 204, 221, 230, 236, 240, 241, 262, 268, 271, 292, 293, 323, 330, 342, 371, 381, 397, 405, 417, 422, 424, 435, 460, 473, 506, 517, 532, 542, 542, 570, 587, 592, 615, 622, 643, 658, 687, 714, 715, 724, 729, 737, 752, 760, 801, 824, 828, 830, 843, 851, 854, 874, 930, 931, 938, 946, 959, 966, 975, 989, 1015, 1018, 1029, 1029, 1031, 1040, 1073, 1074, 1131, 1156, 1199, 1215, 1243, 1244, 1270, 1287, 1299, 1314, 1326, 1351, 1351, 1362, 1364, 1438, 1441, 1444, 1455, 1465, 1468, 1522, 1554, 1569, 1576, 1579, 1589, 1598, 1610, 1634, 1638, 1645, 1648, 2988, 2988, 3064, 3064, 3152, 3152, 3174, 3177, 3189, 3192, 3203, 3204, 3282, 3288, 3397, 3400, 3511, 3517, 3557, 3583], "q = (1/2, 0, 1/2)": [62, 66, 82, 85, 86, 103, 106, 114, 129, 131, 134, 144, 150, 152, 157, 160, 170, 171, 187, 192, 208, 218, 221, 233, 240, 245, 252, 266, 283, 292, 299, 320, 338, 350, 363, 367, 397, 409, 417, 420, 426, 435, 458, 479, 504, 518, 532, 539, 546, 564, 592, 592, 616, 620, 643, 658, 687, 708, 721, 722, 734, 737, 750, 760, 801, 825, 829, 829, 844, 851, 855, 873, 930, 931, 938, 946, 959, 966, 976, 989, 1015, 1018, 1029, 1029, 1031, 1040, 1072, 1075, 1131, 1156, 1199, 1215, 1243, 1244, 1270, 1287, 1299, 1314, 1327, 1351, 1351, 1362, 1363, 1438, 1441, 1444, 1455, 1466, 1468, 1522, 1554, 1569, 1577, 1578, 1589, 1597, 1610, 1634, 1640, 1643, 1649, 2988, 2988, 3064, 3064, 3152, 3152, 3174, 3177, 3189, 3192, 3203, 3204, 3282, 3289, 3397, 3400, 3511, 3517, 3557, 3583]}, "dispersion_cm-1": {"(ζ, 0, 0)": {"ζ = 0": [0, 0, 0, 47, 62, 67, 86, 102, 108, 116, 127, 141, 143, 154, 157, 175, 184, "…", 3410, 3507, 3514, 3555, 3575], "ζ = 1/4*": [43, 54, 58, 63, 78, 94, 102, 112, 114, 121, 124, 137, 143, 150, 162, "…", 3405, 3509, 3516, 3556, 3581], "ζ = 1/2": [56, 70, 79, 86, 89, 93, 100, 116, 126, 132, 142, 145, 146, 156, 163, "…", 3400, 3511, 3517, 3557, 3583]}, "(0, ζ, 0)": {"ζ = 0": [0, 0, 0, 47, 62, 66, 86, 102, 108, 116, 127, 141, 143, 154, 157, 175, 182, "…", 3414, 3507, 3521, 3555, 3560], "ζ = 1/4*": [22, 29, 43, 55, 59, 79, 88, 92, 104, 109, 119, 135, 146, 157, 166, "…", 3418, 3509, 3520, 3558, 3560], "ζ = 1/2": [-27, 40, 43, 65, 72, 77, 85, 89, 98, 115, 121, 138, 140, 157, 175, "…", 3416, 3513, 3517, 3559, 3561]}, "(0, 0, ζ)": {"ζ = 0": [0, 0, 0, 47, 62, 66, 86, 102, 108, 116, 127, 140, 143, 154, 157, 175, 183, "…", 3417, 3507, 3519, 3555, 3556], "ζ = 1/4*": [10, 15, 34, 40, 58, 69, 99, 101, 108, 113, 122, 128, 144, 155, 155, "…", 3416, 3507, 3518, 3555, 3556], "ζ = 1/2": [18, 28, 31, 34, 71, 73, 96, 101, 107, 113, 113, 129, 142, 152, 155, "…", 3416, 3507, 3517, 3555, 3556]}}, "density_of_states": {"bin_width_cm-1": 200, "percent_of_modes": [14, 12, 10, 10, 11, 8, 9, 9, 4, 0, 0, 0, 0, 0, 1, 6, 4, 4], "percent_imaginary": 0.2}, "mean_frequency_cm-1": null, "zero_point_energy_meV_per_atom": null, "vibrational_entropy_J_per_K_mol_atoms": null, "isochoric_heat_capacity_J_per_K_mol_atoms": null}, "ground_state": {"method": "r²SCAN+rVV10", "program": "our DFT code", "energy_above_hull_meV_per_atom": 151, "magnetic_order": "ferromagnetic", "kind_of_order_is_decided_in_this_method": false}, "notes_on_the_results": {"notes": ["There are imaginary modes at 4 of the 8 wavevectors that were calculated. The lowest calculated mode is 42i cm⁻¹ at q = (1/2, 1/2, 1/2). It has 75% of its kinetic energy on C and 22% on H. H moves furthest. So the crystal would distort at 0 K, unless zero-point motion prevents it. Heat can make such a structure stable, which harmonic phonons can't show.", "The sums over the modes don't count as values, since they need every mode to be real. With every imaginary mode, which is 0.2% of all, taken as a real one of the same size, the sums over the zone give a mean frequency of 1119 cm⁻¹, a zero-point energy of 208.2 meV per atom, and at 298 K an entropy of 9.8 and a heat capacity of 9.8 J/(K·mol of atoms). The lowest gap in the spectrum runs from 389 to 397 cm⁻¹.", "The forces are those of its calculated ferromagnetic order at 0 K.", "The remaining notes are on the crystal's structure and ground state.", "Its volume ends 6% smaller than in the measured structure from which it began. The calculation leaves out thermal and zero-point expansion.", "The magnetic order is undecided, since the lowest states are too close to rank with confidence."]}, "run_times": {"this_property": ["Our DFT code, r²SCAN+rVV10 single point, 649 runs (spin-polarised): from 20 s (47 atoms, 64 k-points) to 3.8 min (94 atoms, 32 k-points) on 16 vCPUs, summing to 15 h.", "Our DFT code, PBEsol+U single point (47 atoms, 24 k-points, spin-polarised): 11 s on 16 vCPUs (Intel Xeon).", "Our DFT code, PBEsol+U relaxation, 3 runs (47 atoms, spin-polarised): from 19 s (24 k-points, 2 steps) to 55 s (24 k-points, 17 steps) on 16 vCPUs (Intel Xeon), summing to 1.8 min.", "Our DFT code, PBEsol+U single point with band energies, 2 runs (47 atoms, 96 k-points, spin-polarised): 57 s (bands at 101 k-points) and 67 s (bands at 53 k-points) on 16 vCPUs (Intel Xeon).", "Our DFT code, PBEsol+U DFPT permittivity and Born charges with their ground state (47 atoms, 40 k-points, further k-points of its own for the field's response, spin-polarised): 2.5 min on 16 vCPUs (Intel Xeon).", "phonopy, phonon spectrum and thermal properties from given force constants (47 atoms): 81 s on 4 vCPUs (Intel Xeon).", "phonopy, phonon density of states from given force constants (47 atoms): 18 s on 4 vCPUs (Intel Xeon).", "phonopy, phonon dispersion from given force constants (47 atoms): 4 s on 4 vCPUs (Intel Xeon).", "Together these used 237 vCPU-hours."]}}